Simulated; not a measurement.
{"formula": "ErSi", "space_group": "Cmcm", "property": "relaxed structure and ground state", "method": {"name": "LDA", "program": "our DFT code", "in_general": "The crystal is relaxed with density functional theory in our DFT code, a plane-wave PAW code, using LDA, the local density approximation, with spin. DFT starts from a learned potential's guess (PET-MAD or PET-OMat) where that lies near the starting structure, and from the starting structure too where the guess goes far. A few collinear magnetic orders are tried wherever a moment survives, and the relaxation keeps the starting symmetry unless such an order lowers it. All this is at 0 K, for perfectly ordered crystals, without zero-point energy, spin–orbit coupling, a Hubbard U or long-range dispersion forces.", "caveats": ["Holding 4f in the core can leave false steps in formation energy against La and Lu, which keep it in the valence. We haven't measured them in LDA. A frozen 4f shell overstates the lanthanides' contraction. In our r²SCAN tests against measured cells, insulators' volumes were typically 2% too large with Pr or Nd and 1 to 2% too small with Dy to Tm, against 0.5% too large with Y, La or Lu.", "Its PAW files were made for PBE, and in tests two programs' LDA formation energies typically differed by 0.01 eV per atom, and by 0.02 in oxides.", "Our PAW files hold the 4f electrons of Er in the core, as those of a trivalent ion, so its 4f moments and levels are left out unless a method treats that shell by name."]}, "notes": ["Er is calculated as trivalent, with its 4f electrons held in the core, so their moment and levels are left out. Its PAW file is pslibrary's, regenerated by Quantum ESPRESSO 7.5's atomic code with an added f projector that was set by agreement with VASP.", "Holding 4f in the core can leave false steps in formation energy against La and Lu, which keep it in the valence. We haven't measured them in LDA. A frozen 4f shell overstates the lanthanides' contraction. In our r²SCAN tests against measured cells, insulators' volumes were typically 2% too large with Pr or Nd and 1 to 2% too small with Dy to Tm, against 0.5% too large with Y, La or Lu."], "values": {"volume_Å3_per_atom": 19.77, "density_g_per_cm3": 8.2, "formation_energy_eV_per_atom": -0.902, "band_gap_eV": 0.0, "magnetic_order_without_4f_moments": "none"}, "structure": {"cell": {"a": 4.141, "b": 10.223, "c": 3.735}, "sites": [["Er", "4c", 0, 0.1403, 0.25], ["Si", "4c", 0, 0.4223, 0.25]], "relaxed_in": "LDA", "starting_structure": "a measured one from the Crystallography Open Database", "before_relaxation": {"space_group": "Cmcm", "cell": {"a": 4.195, "b": 10.353, "c": 3.779}, "sites": [["Er", "4c", 0, 0.142, 0.25], ["Si", "4c", 0, 0.413, 0.25]]}}, "measured": ["Measured at an unlisted temperature: a = 4.195 Å, b = 10.353 Å and c = 3.779 Å (Thuéry et al., Journal of Magnetism and Magnetic Materials 109, 197, 1992; COD 1528129). The relaxed volume is 3.7% smaller. In the measured cell, the relaxed fractional coordinates put every atom within 0.10 Å of its measured place."], "notes_on_the_results": {"notes": ["Relaxed ErSi: space group Cmcm, 4 atoms in the primitive cell, 19.77 Å³ per atom, 8.20 g/cm³", "Neighbours: Er has 7 Si (4 at 2.86, 1 at 2.88 and 2 at 3.04 Å) and 6 Er (2 at 3.42 and 4 at 3.58 Å). Si has 2 Si at 2.45 Å (99° apart) and 7 Er (4 at 2.86, 1 at 2.88 and 2 at 3.04 Å).", "Formation energy: −0.902 eV per atom, from hcp Er (space group P6_3/mmc) and Si (space group Fd-3m).", "Magnetism: no moments. No lower state came from starting with parallel spins. Er's 4f moment is left out, since its 4f electrons are held in the core.", "Band gap (LDA): none, so it is a metal. The density of states at the Fermi level, averaged over about 0.1 eV, is 0.49 per eV per atom."]}, "run_times": {"this_calculation": ["Our DFT code, LDA single point, 4 runs (4 atoms): from 2 s (120 k-points, spin-polarised) to 15 s (400 k-points, spin-polarised, light settings) on 4 vCPUs, summing to 29 s.", "Our DFT code, LDA relaxation (4 atoms, 480 k-points, 5 steps): 55 s on 4 vCPUs (Intel Xeon).", "Our DFT code, LDA relaxation (4 atoms, 2,646 k-points, 6 steps): 28 s on 16 vCPUs (Intel Xeon).", "Our DFT code, LDA single point with band energies (4 atoms, 576 k-points, bands at 432 k-points): 25 s on 4 vCPUs (Intel Xeon).", "Together these used 15 vCPU-minutes."]}}